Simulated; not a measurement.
{"formula": "PdPt2", "space_group": "I4/mmm", "property": "surface energy and work function", "of": {"face": "(0 0 1)", "termination": "half a plane of Pd, with Pt at 1.97 Å beneath it as cut"}, "method": {"name": "r²SCAN on a slab", "program": "dft", "known_error": "In our r²SCAN tests on four faces of Fe and Ni, work functions were 0.25 to 1.0 eV too low, and Fe's mean surface energy matched measurement; other magnets' are untested."}, "notes": ["The slab was started in the crystal's magnetic order, and no other was tried at the face.", "The surface stress is rough: in our test on one face of a metal, it went from 0.8 to 1.9 N/m with the mesh and the thickness.", "The moments are sizes, for each element's outermost atoms, however deep those lie. Each is within a sphere whose radius is about 0.4 of its atom's shortest bond, so a change in that bond at the face changes the value by that alone.", "The cut leaves half of one plane on each side, and a face that ends in a whole plane can have very different values.", "The cut breaks 52.0 Pd–Pt (2.78 Å) and 13.0 Pd–Pd (2.77 Å) bonds per nm², for the two new faces together.", "The slab is bare and stoichiometric. A learned potential (PET-OMat) chose its cut and starting positions, from which r²SCAN relaxed it. A reconstruction may have been missed, and no other thickness was tried.", "The values leave out spin–orbit coupling.", "The remaining notes are on the crystal's structure and ground state.", "Another structure of this formula, one from our own calculations in space group P-1, lies 12 meV per atom below the crystal."], "caution": "The crystal's structure or ground state is in some doubt; see the notes after the results.", "structure": {"cell": {"a": 2.773, "c": 11.834}, "sites": [["Pd", "2a", 0, 0, 0], ["Pt", "4e", 0, 0, 0.3337]], "relaxed_in": "r²SCAN", "starting_structure": "a calculated one from the Alexandria database", "slab": {"atoms": 12, "thickness_A": 11.8, "surface_cell": {"a": 2.77, "b": 5.55, "gamma": 90.0}}}, "values": {"surface_energy_J_per_m2": 2.07, "work_function_eV": 4.56, "tensile_surface_stress_averaged_over_directions_N_per_m": 1.9, "outer_atoms_move_out_from_slab_middle_A": {"Pd": -0.2}, "moment_within_spheres_of_topmost_atoms_μB": {"Pd": 0.4, "Pt": 0.35}, "their_moment_within_spheres_in_the_crystal_μB": {"Pd": 0.36, "Pt": 0.36}}, "ground_state": {"method": "r²SCAN", "program": "dft", "energy_above_hull_meV_per_atom": 14, "magnetic_order": "ferromagnetic"}, "notes_on_the_results": {"notes": ["Another cut of this face gives 1.95 J/m², as the mean of its two sides.", "The remaining notes are on the crystal's structure and ground state.", "DFT often gives a metal weak moments that the real one lacks, so this one's may not be real.", "The moments vanish in a run with spin–orbit coupling, so the magnetic order that is given may exist only without it."]}, "run_times": {"this_property": ["The learned potential PET-OMat, first guess at the structure, which DFT may not use (6 atoms): 8 s on 4 vCPUs (AMD EPYC).", "The learned potential PET-OMat, screening and relaxations of candidate slabs, 3 runs (at most 96 atoms): from 15 s (1 face) to 2.7 min (13 faces) on 16 vCPUs, summing to 3.6 min.", "r²SCAN relaxation in a fixed cell, 5 runs (spin-polarised, cell with vacuum, 4 steps): from 21 s (12 atoms, 91 k-points) to 81 s (24 atoms, 39 k-points) on 16 vCPUs (AMD EPYC), summing to 5.1 min.", "r²SCAN relaxation in a fixed cell, 2 runs (6 atoms, 169 k-points, spin-polarised, cell with vacuum, 3 steps): 32 to 34 s each on 4 vCPUs (AMD EPYC).", "r²SCAN single point, 12 runs: from 16 s (6 atoms, 2,400 k-points, spin-polarised) to 2.5 min (24 atoms, 100 k-points, spin-polarised, cell with vacuum) on 16 vCPUs, summing to 9.8 min.", "r²SCAN single point, 2 runs (6 atoms): 47 s (400 k-points, spin-polarised, cell with vacuum) and 50 s (2,500 k-points) on 4 vCPUs (AMD EPYC).", "Together these used 5.1 vCPU-hours.", "These runs were for 5 cuts of its faces together."]}}